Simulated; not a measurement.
{"formula": "PdSnF6", "space_group": "P-31c", "property": "band gap", "method": {"name": "HSE06, without phonons or spin–orbit coupling", "program": "dft", "known_error": "In our one test on a magnet of a 4d or 5d metal HSE06's gap was about 2 eV wider than the measured one, and in 44 magnetic insulators of 3d metals it missed by 0.7 eV on average."}, "notes": ["HSE06's band edges were sought on its k-mesh, at points where the ground state's bands lie at or near their edges, and where its own levels pointed to a narrower gap. So a place that symmetry doesn't fix is usually taken from those bands, and is only rough.", "Excitations within a partly filled d shell can absorb light far below this gap.", "Spin–orbit coupling, which is left out, may change this gap.", "Coordinates of k are in the reciprocal axes of the conventional cell.", "The remaining notes are on the crystal's structure and ground state.", "r²SCAN can choose the wrong magnetic order, or give one to a crystal that really has none."], "caution": "The crystal's structure or ground state is in some doubt; see the notes after the results.", "structure": {"cell": {"a": 5.083, "c": 9.83}, "sites": [["Pd", "2c", "1/3", "2/3", 0.25], ["Sn", "2b", 0, 0, 0], ["F", "12i", -0.0005, 0.3159, 0.1173]], "relaxed_in": "r²SCAN", "starting_structure": "a calculated one from the Alexandria database"}, "values": {"band_gap_eV": 4.19, "gap_type": "indirect, but nearly direct", "valence_top_at": "A", "conduction_bottom_at": "near k = (0.33, 0.33, 0.19)", "least_direct_gap_eV": 4.21, "least_direct_gap_at": "near k = (0.33, 0.33, 0.25)", "band_gap_with_spin_orbit_eV": null}, "ground_state": {"method": "r²SCAN", "program": "dft", "energy_above_hull_meV_per_atom": 6, "band_gap_eV": 2.42, "band_gap_with_spin_orbit_eV": 2.34, "magnetic_order": "antiferromagnetic"}, "notes_on_the_results": {"notes": ["HSE06 with spin–orbit coupling isn't set up here for magnets. The change that the coupling makes in r²SCAN would leave a gap of 4.11 eV, but what it does to this partly filled shell there needn't hold in HSE06.", "The remaining notes are on the crystal's structure and ground state.", "The crystal lies 6 meV per atom above another structure of this formula, one built by analogy with a form of NiSnF₆, in space group R-3."]}, "run_times": {"this_property": ["HSE06 single point with band energies (16 atoms, 48 k-points, bands at 5 k-points, spin-polarised): 91 s on 16 vCPUs (AMD EPYC)."]}}